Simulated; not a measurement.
{"formula": "Nb2CuAs", "space_group": "P2_1/m", "property": "electric field gradients and quadrupole couplings", "method": {"name": "r²SCAN", "program": "dft", "known_error": "In our tests on 74 crystals, 83 quadrupole couplings of various elements lay typically 10% from the measured ones, and within 25% four times in five, though small ones can be far off."}, "notes": ["The gradients are for atoms at rest. Vzz is the tensor's principal value of largest size. A coupling is the size of eQVzz/h, for the isotope's tabulated quadrupole moment Q (Stone, IAEA, INDC(NDS)-0833, 2021). A site's number counts its element's sites in the structure's order."], "caution": "Some of these results are doubtful; see the notes after them.", "values": {"sites": {"Nb1": {"Vzz_1e21_V_per_m2": -1.68, "asymmetry": 0.61, "isotope": "93Nb", "quadrupole_coupling_size_MHz": 13.0, "highest_NQR_line_MHz": 2.1}, "Nb2": {"Vzz_1e21_V_per_m2": -3.21, "asymmetry": 0.05, "isotope": "93Nb", "quadrupole_coupling_size_MHz": 24.8, "highest_NQR_line_MHz": 4.13}, "Cu": {"Vzz_1e21_V_per_m2": 2.36, "asymmetry": 0.6, "Vzz_axis": "along b", "isotope": "63Cu", "quadrupole_coupling_size_MHz": 12.5, "highest_NQR_line_MHz": 6.64}, "As": {"Vzz_1e21_V_per_m2": 1.54, "asymmetry": 0.79, "isotope": "75As", "quadrupole_coupling_size_MHz": 11.6, "highest_NQR_line_MHz": 6.35}}}, "structure": {"cell": {"a": 5.171, "b": 3.658, "c": 7.023, "beta": 109.34}, "sites": [["Nb", "2e", 0.1855, 0.25, 0.4236], ["Nb", "2e", 0.1871, 0.25, 0.9235], ["Cu", "2e", 0.6559, 0.25, 0.7875], ["As", "2e", 0.6433, 0.25, 0.2844]], "relaxed_in": "r²SCAN", "starting_structure": "a calculated one from the Alexandria database"}, "ground_state": {"method": "r²SCAN", "program": "dft", "energy_above_hull_meV_per_atom": 78, "magnetic_order": "none"}, "notes_on_the_results": {"notes": ["By Löwdin's projections, Cu's d orbitals hold 9.62 electrons, and dxy + dx²−y² − (dxz + dyz)/2 − dz² is +0.02, with z along the axis of Vzz. These counts move charge from anions to cations, so they compare only between sites with like neighbours, and to about 0.03 electron. A positive imbalance makes Vzz more positive, but uneven p orbitals, which aren't counted, often outweigh it.", "At Nb1, Nb2 and As, a coarser mesh of k-points may change the gradient by up to a quarter, or by 0.04 × 10²¹ V/m² where it is small."]}, "run_times": {"this_property": ["r²SCAN single point with electric field gradients, 2 runs (8 atoms): 18 s (1,512 k-points) and 38 s (3,240 k-points) on 16 vCPUs (AMD EPYC).", "r²SCAN single point (8 atoms, 672 k-points): 15 s on 16 vCPUs (AMD EPYC).", "Together these used 19 vCPU-minutes."]}}